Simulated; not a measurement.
{"film": "amorphous In–Zn oxide (In:Zn = 2:1)", "defect": "one added H", "method": "Plane-wave PAW DFT in VASP 6.6.1, with the potentials In_d, Ga_d_GW, Zn, O and H, at 450 eV, in a periodic amorphous cell of about 72 metal atoms, made self-consistent at the one k-point (¼, ¼, ¼). Each run begins with a rough one in PBEsol, which in a charged cell gives a BRMIX warning, as it starts from neutral atoms. Every run is a single point at a structure that r²SCAN relaxed in our DFT code, in a cell that a learned potential had quenched. A defect's structure is a minimum from a search about one site. It needn't be the lowest there, nor its charge the stable one. The cell has one defect for about 100 O, and a uniform background cancels any charge. Its O are matched to the perfect film's by the least movement, which also names any vacant site, and a distance from the defect is from the nearest of that site and its H. r²SCAN and LAK are meta-GGAs, and HSE06 is a screened hybrid. A quadrupole coupling, as NMR sees it, is C_Q = eQV_zz/h, where V_zz is the largest principal value in size of the electric field gradient at the nucleus, with the atoms at rest and no spin. η is that tensor's asymmetry, from 0 to 1, and near 1 the sign of C_Q means little. Q is 2.85783 for ²H, −25.58 for ¹⁷O, 772 for ¹¹⁵In, 107 for ⁷¹Ga and 122 for ⁶⁷Zn, in mb (Pyykkö, Mol. Phys. 116, 1328, 2018), the last good to 8%. The cores are frozen, so their polarisation is left out. The atoms described are any H, any hydroxyl's O, the nearest metal to any H on metal and, where electrons are trapped, the nearby metal or pair of metals whose spheres gain most s electrons in r²SCAN. Beside an H, those must also match the metals that hold the electrons in our DFT code. If that leaves no O or no metal, the most changed one is added, which is that within 4 Å whose 1s level the defect moves most, up or down. In, Ga and Zn count as bonded to O within 2.65, 2.35 and 2.5 Å, and to H within 2.45, 2.2 and 2.25, and H to O within 1.3.", "film's_making": "The film is modelled by 8 cubic, periodic and stoichiometric cells of 168 atoms, with no surface and no hydrogen of their own. A learned potential cooled each from a melt, at 30 K/ps from 1,900 to 700 K, at no pressure. Most compositions were cooled more slowly, but those like this one then tend to crystallise. r²SCAN relaxed the cells to zero pressure, though a cube keeps a shear stress of about 1 GPa, and aged them: it put a vacancy (neutral, and +2) or a proton at each O, or a hydride beside each metal atom, relaxed, undid that and relaxed again, and kept any form that was over 0.04 eV lower with no O–O or metal–metal bond. A wider search can still find lower ones. A sputtered or ALD film isn't made so, and its structure may differ.", "known_errors": "Against PySCF's r²SCAN with all electrons in 11 small molecules, the gradients at In, Ga and Zn were on average 10 to 12% too small with the usual potentials, and 2 to 4% with semicore ones, which free the next s and p shells. With either they were about 4% too small at O, and 3% too large at H. In four cells of amorphous InGaZnO₄, semicore potentials raised In's by 10%, Ga's by 9% and Zn's by 4%. No value here is corrected for that. In five defects' cells with the usual potentials, a cutoff of 600 eV or four k-points moved an element's in r²SCAN by under 1% on average. No larger cell was tried, and no second code has repeated a film.", "lab_check": "Against seven measured couplings of Zn, Ga and O in crystalline oxides and hydroxides, r²SCAN's median miss was 20%, which misses our bar of 15%, LAK's 20% and HSE06's 18%. r²SCAN's were 20 to 26% too small at three Ga, 43% at the one Zn, and up to 17% too large at three O. With semicore potentials, which we tried afterwards, its median miss was 18%. We found none at In or H, or in a film.", "series": "Quadrupole couplings: added H atoms in amorphous In–Zn oxide (In:Zn = 2:1)", "cell": {"name": "cell 6, site 154", "atoms_with_no_defect": "In48 Zn24 O96", "side_Å": 13.01, "film's_density_g/cm³": 6.48}, "charge": "−1", "hydrogen_is": "a hydroxyl", "atoms_within_4_Å_of_the_defect_or_described_below,_by_their_numbers_in_this_cell,_xyz_in_Å": "H 168: 0.00 0.00 0.00; O 151: -0.70 -0.12 -0.68; Zn 67: 0.50 0.69 -2.00; O 122: 1.90 -0.48 -1.04; In 32: 0.54 0.67 2.09; In 24: -1.52 -1.81 0.53; In 2: 2.00 -1.53 0.81; Zn 52: -2.35 1.11 -0.65; O 146: 1.46 2.14 0.82; O 81: 0.36 -2.95 0.53; O 149: -2.97 -0.19 0.71; In 30: 2.94 1.42 -0.57; O 96: 1.51 2.33 -1.96; O 85: -1.61 2.77 -1.18; O 144: -1.14 2.01 2.52; In 40: 0.35 3.43 -0.50; O 90: -1.00 -0.57 3.38; O 102: -2.75 0.27 -2.44; O 150: -2.02 -2.92 -1.19; O 100: 0.73 -0.13 -3.68; O 165: 3.86 0.11 0.88", "about_this_form": ["A wider search in r²SCAN has since found a lower form at this site and charge.", "In r²SCAN this form's highest filled level lies over the conduction edge or within 0.3 eV of it, so in a larger cell the band may take its electrons.", "Its H is bonded as at charge +1, and metals nearby trap the two further electrons. Except in Ga-rich films with no In, such forms nearly always lie over their site's form at +1 in HSE06, even with the Fermi level at the conduction edge.", "The film doesn't go back once this defect is undone, so its changes include a lasting rearrangement."], "nuclei": [{"nucleus": "²H of atom 168", "is": "a hydroxyl's H", "neighbours_(and_how_many_O_each_metal_has)": "nearest O at 0.979 and 2.22 Å; its O has Zn at 1.96 Å (4 O), Zn at 2.06 Å (4 O), In at 2.24 Å (5 O)", "C_Q_MHz": {"r²SCAN": 0.256, "LAK": 0.253, "HSE06": 0.257}, "η": {"r²SCAN": 0.08, "LAK": 0.09, "HSE06": 0.08}}, {"nucleus": "¹⁷O of atom 151", "is": "a hydroxyl's O", "neighbours_(and_how_many_O_each_metal_has)": "Zn at 1.96 Å (4 O), Zn at 2.06 Å (4 O), In at 2.24 Å (5 O); H at 0.979 Å", "from_the_defect_Å": 0.98, "in_the_perfect_film": "Zn at 1.93 Å (4 O), Zn at 2.12 Å (4 O), In at 2.12 Å (5 O), In at 2.24 Å (6 O)", "moved_from_there_Å": 0.81, "in_the_perfect_film_in_r²SCAN": {"C_Q_MHz": 3.8, "η": 0.84}, "C_Q_MHz": {"r²SCAN": 5.88, "LAK": 5.81, "HSE06": 5.89}, "η": {"r²SCAN": 0.85, "LAK": 0.96, "HSE06": 0.8}}, {"nucleus": "¹¹⁵In of atom 32", "is": "a metal with a share of the trapped electrons", "neighbours": "O at 2.08, 2.15, 2.19 and 2.35 Å; nearest metal In at 2.93 Å", "from_the_defect_Å": 2.26, "in_the_perfect_film": "O at 2.10, 2.15, 2.16, 2.17, 2.24 and 2.28 Å; nearest metal Zn at 3.03 Å", "moved_from_there_Å": 0.17, "s_electrons_gained_in_r²SCAN": 0.18, "in_the_perfect_film_in_r²SCAN": {"C_Q_MHz": 88, "η": 0.84}, "C_Q_MHz": {"r²SCAN": -285, "LAK": -303, "HSE06": -308}, "η": {"r²SCAN": 0.73, "LAK": 0.68, "HSE06": 0.73}}], "other_atoms_within_4_Å": {"columns": "the atom (and its neighbours), its distance from the defect in Å, C_Q in MHz in the perfect film in r²SCAN, the same here in r²SCAN, LAK and HSE06, and η here in r²SCAN", "rows": ["Zn 67 (4 O) 2.17 -22.0 26.2 26.6 26.6 0.12", "O 122 (In3Zn) 2.22 3.61 4.07 3.87 4.16 0.58", "In 24 (5 O) 2.42 -198 228 225 238 0.55", "In 2 (5 O) 2.64 -138 154 161 167 0.78", "Zn 52 (4 O) 2.68 -29.7 -25.8 -26.0 -27.5 0.78", "O 146 (In3Zn) 2.72 1.95 2.27 2.19 2.47 0.34", "O 81 (In4) 3.02 2.75 3.23 2.97 3.41 0.53", "O 149 (In3Zn) 3.06 1.37 1.84 -1.78 1.88 0.96", "In 30 (6 O) 3.31 -111 -109 -107 -115 0.60", "O 96 (In2Zn2) 3.41 -2.16 -1.98 -1.90 -1.96 0.26", "O 85 (In2Zn) 3.42 4.50 4.34 4.09 4.52 0.47", "O 144 (In3Zn) 3.42 2.45 2.40 2.17 2.57 0.73", "In 40 (6 O) 3.49 187 147 144 157 0.60", "O 90 (In4) 3.57 -1.11 -1.31 -1.36 -1.44 0.59", "O 102 (InZn3) 3.69 -3.06 -2.50 -2.36 -2.67 0.23", "O 150 (In3Zn) 3.75 2.19 2.05 1.89 2.15 0.39", "O 100 (In2Zn2) 3.75 5.73 6.01 5.62 6.31 0.54", "O 165 (In3Zn) 3.96 3.64 3.30 3.04 3.47 0.49"]}, "run_times": ["r²SCAN ground state, with core levels and field gradients, in VASP, 2 runs (168 to 169 atoms): 589 to 817 s each on 16 vCPUs (AMD EPYC, Intel Xeon).", "LAK ground state, with core levels and field gradients, in VASP (169 atoms): 1,048 s on 16 vCPUs (AMD EPYC).", "HSE06 ground state, with core levels and field gradients, in VASP (169 atoms): 3,611 s on 16 vCPUs (AMD EPYC)."]}